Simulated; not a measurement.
{"formula": "Li2WO4", "space_group": "C2/c", "property": "lattice thermal conductivity", "of": {"temperature_K": 300}, "method": {"name": "the phonons' Boltzmann equation with three-phonon, four-phonon and isotope scattering, and wave-like tunnelling between branches, on forces from r²SCAN", "program": "The DFT code, phono3py 4.13 and FourPhonon 1.3, with our own scripts for the force constants", "known_error": "In our test of r²SCAN near 300 K on 44 crystals that are bonded in three dimensions, it lay typically 13% above single crystals' measured values and 50% above polycrystals', and one in ten was off by a factor of 2."}, "notes": ["The conductivity is a mean over directions, for the perfect lattice as it is at 0 K, whether or not that survives to this temperature.", "The force constants were fitted to the forces in 100 randomly displaced supercells, with Born charges found by perturbation theory with r²SCAN.", "The strongest bonds set the cubic forces' share, which says little of a loosely held atom.", "The carriers' medians are weighted by the heat that each mode carries, and that of the free path needn't be the product of the other two. These medians follow whichever modes still carry the heat, so more scattering can raise them.", "Branches are counted from the lowest at each wavevector.", "The phonons' mesh has 630 wavevectors, and a listed mode's share of the heat is that of all its equivalent wavevectors together. The modes nearest Γ also stand for the longer waves that the mesh misses, so their shares, and those of the lowest frequencies, depend on the mesh.", "Tunnelling between branches is in the conductivity, and is left out of the shares of the heat and of the medians.", "An element's sites are numbered in the order in which the structure lists them.", "Wavevectors q are in the reciprocal axes of the conventional cell.", "The values leave out spin–orbit coupling.", "The remaining notes are on the crystal's structure and ground state.", "A real form can lie above another if it is made at high pressure or temperature. DFT can also misrank two forms, as r²SCAN puts rutile above anatase, and hcp Co above bcc.", "In a wide-gap oxide of Ti, V, Nb, Ta, Mo or W, the gap in r²SCAN is typically 0 to 15% below the measured edge of absorption, by our tests."], "caution": "The crystal's structure or ground state is in some doubt; see the notes after the results.", "values": {"conductivity_W_per_m_K": 4.2, "conductivity_by_axis_W_per_m_K": {"a": 4.0, "b": 3.0, "c": 5.7}, "isotopically_pure_conductivity_W_per_m_K": 4.3, "conductivity_in_100_nm_grains_W_per_m_K": 3.3, "conductivity_by_axis_within_one_100_nm_grain_W_per_m_K": {"a": 3.0, "b": 2.5, "c": 4.6}, "frequency_below_which_heat_is_carried_in_100_nm_grains_cm-1": {"50%": 66, "90%": 283}, "percent_of_heat_by_the_lowest_three_branches_in_100_nm_grains": 69, "lattice_thermal_diffusivity_mm2_per_s": 1.4, "isochoric_heat_capacity_MJ_per_m3_K": 2.96, "heat_carriers": {"median_free_path_nm": 19, "median_speed_km_per_s": 2.6, "median_lifetime_ps": 7.1, "percent_of_heat_capacity_that_carries_half_the_heat": 1.1}, "frequency_below_which_heat_is_carried_cm-1": {"50%": 51, "90%": 246}, "percent_of_heat_by_frequency_cm-1": {"0 to 50": 47, "50 to 100": 32, "100 to 150": 3, "150 to 200": 4, "200 to 250": 4, "250 to 300": 3, "300 to 350": 2, "over 350": 5}, "percent_of_heat_by_branch": {"1": 21, "2": 34, "3": 21, "4": 5, "5": 1, "6": 1, "7 to 42": 17}, "modes_that_carry_the_most_heat": [{"branch": 3, "at": "q = (1/5, 0, 0)", "equivalent_wavevectors": 2, "frequency_cm-1": 35, "speed_km_per_s": 5.0, "lifetime_ps": 29, "percent_of_heat": 3.0}, {"branch": 2, "at": "q = (1/5, 1/7, 0)", "equivalent_wavevectors": 4, "frequency_cm-1": 30, "speed_km_per_s": 3.0, "lifetime_ps": 40, "percent_of_heat": 2.9}, {"branch": 3, "at": "q = (0, 0, 1/9)", "equivalent_wavevectors": 2, "frequency_cm-1": 40, "speed_km_per_s": 5.0, "lifetime_ps": 23, "percent_of_heat": 2.7}, {"branch": 2, "at": "q = (1/5, 0, −1/9)", "equivalent_wavevectors": 2, "frequency_cm-1": 33, "speed_km_per_s": 3.9, "lifetime_ps": 41, "percent_of_heat": 2.5}, {"branch": 2, "at": "q = (1/5, 0, 1/9)", "equivalent_wavevectors": 2, "frequency_cm-1": 36, "speed_km_per_s": 3.3, "lifetime_ps": 41, "percent_of_heat": 1.8}, {"branch": 3, "at": "q = (0, 1/7, 0)", "equivalent_wavevectors": 2, "frequency_cm-1": 38, "speed_km_per_s": 4.4, "lifetime_ps": 17, "percent_of_heat": 1.7}, {"branch": 1, "at": "q = (0, 0, 1/9)", "equivalent_wavevectors": 2, "frequency_cm-1": 15, "speed_km_per_s": 2.3, "lifetime_ps": 63, "percent_of_heat": 1.6}, {"branch": 3, "at": "q = (1/5, 0, −1/9)", "equivalent_wavevectors": 2, "frequency_cm-1": 43, "speed_km_per_s": 4.5, "lifetime_ps": 17, "percent_of_heat": 1.4}], "heat_capacity_weighted_anharmonic_linewidth_percent_of_frequency": 3.7, "cubic_forces_at_classical_thermal_displacements_percent_of_harmonic": 16, "four_phonon_percent_of_heat_carrying_phonons_scattering": 9, "tunnelling_percent_of_conductivity": 13}, "structure": {"cell": {"a": 9.755, "b": 5.917, "c": 4.986, "beta": 91.23}, "sites": [["Li", "8f", 0.1982, 0.1492, 0.2572], ["W", "4e", 0, 0.6732, 0.25], ["O", "8f", 0.1073, 0.3994, 0.0616], ["O", "8f", 0.1273, 0.1417, 0.6212]], "relaxed_in": "r²SCAN", "starting_structure": "a measured one from the Crystallography Open Database"}, "ground_state": {"method": "r²SCAN", "program": "dft", "energy_above_hull_meV_per_atom": 7, "magnetic_order": "none"}, "notes_on_the_results": {"notes": ["The conductivity would be 9% higher without four-phonon scattering, and 2% lower in the relaxation-time approximation.", "Our own correction for the longest sound waves, which phono3py's mesh samples poorly, gives 10% of the conductivity.", "The grains' walls are taken to scatter every phonon. The conductivity in grains includes 0.56 W/(m K) of tunnelling, which was calculated again with the walls' scattering added to the modes' widths. The values by axis within one grain include tunnelling.", "Tunnelling isn't calculated again for the mean values without four-phonon scattering and with one isotope of each element, but is held at 0.56 W/(m K).", "By the fitted force constants, the lowest optical mode at Γ is 76 cm⁻¹, moving the atoms mostly along a, with 87% of its kinetic energy on W; and the lowest mode of the waves that double the cell, at the zone-boundary point q = (1, 0, 0), is 33 cm⁻¹, moving the atoms mostly along b, with 75% of its kinetic energy on W and 21% on O (11% on O2 and 10% on O1). Under 40 cm⁻¹ the fit can be off by tens of cm⁻¹, and can hide a weak instability. A mode can be low because its atoms are heavy, so these shares needn't show which atom is held most loosely.", "A separate calculation of its harmonic spectrum, by frozen waves, found no imaginary mode at its own wavevectors.", "The remaining notes are on the crystal's structure and ground state.", "The crystal lies 7 meV per atom above another structure of this formula, a measured one (COD 2310515) in space group R-3."]}, "run_times": {"this_property": ["Drawing of randomly displaced supercells: 2 s on 4 vCPUs (AMD EPYC).", "r²SCAN single point, 44 runs: from 8 s (56 atoms, 4 k-points) to 25 s (42 atoms, 12 k-points) on 4 vCPUs (AMD EPYC), summing to 11 min.", "r²SCAN single point, 60 runs: from 5 s (70 atoms, 6 k-points) to 16 s (70 atoms, 12 k-points) on 16 vCPUs (AMD EPYC), summing to 9.0 min.", "r²SCAN DFPT permittivity and Born charges with their ground state (14 atoms, 72 k-points, further k-points of its own for the field's response): 9 s on 16 vCPUs (AMD EPYC).", "phono3py and FourPhonon, phonon Boltzmann transport with three-phonon scattering and randomly sampled four-phonon processes, after a fit of force constants to given forces (14 atoms, 630 three-phonon q-points): 7.0 min on 16 vCPUs (AMD EPYC).", "Together these used 5.1 vCPU-hours."]}}